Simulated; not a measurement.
{"material": "amorphous SiO₂/largely crystalline HfO₂ with an oxide layer of 75% Mg and 25% Y", "family": "dipole layers between amorphous silica and largely crystalline hafnia", "design": {"dopant": "Mg", "codopant": "Y", "share": 25}, "added_cations_1e14_per_cm2": {"Mg": 5.44, "Y": 1.81}, "method": "Learned potentials made this structure. NEP89 quenched the two films, and PET-MAD relaxed them, and then, with every mass set to 25 u, melted the middle of the stack at 5000 K, held it at 3200 K for 4.5 ps, cooled it to 1400 K in 9 ps and then to 100 K, and relaxed it. r²SCAN at 500 eV (PAW, Γ point, dipole correction) then relaxed it for up to 12 steps, towards 0.12 eV/Å. Atoms tagged 0 stayed where the potentials put them, and those tagged 2 moved as one body. The undoped stacks' and crystalline oxides' values were calculated beforehand in the DFT code, with the same PAW files. A threshold shift is the vacuum step of a blank, which is the same stack with a layer of HfO₂, less this stack's.", "check_against_measurements": "This method missed its check: for six elements, differences between mean shifts were 0.32 V off, where 0.25 was allowed and predicting no change gives 0.44. That supports a large change's direction, and not its size. The other quantities are unchecked. Measured with Y alone, in other stacks: −0.14 V for 0.1 nm of its oxide, and −0.22 V for 0.7 nm (Zheng et al., IEEE Transactions on Electron Devices, 2022).", "limits": "There is no silicon channel, gate metal or fixed charge, and the layer was put at the interface by hand. The potentials have no explicit long-range electrostatics. PET-MAD's energies favour large dipoles more than r²SCAN's do, so it probably exaggerates differences between layers. The slab's free faces can set its gap. The melt's height is fixed by an assumed volume for each oxide, which the added thickness mostly repeats.", "note": "This is one small glass. Its step scatters from glass to glass by 0.6 to 1.2 V, depending on the layer, so only the mean of many is a prediction. A state's shares are as the DFT code divides it among the atoms, and another division would give other shares.", "zero_of_the_shifts": "The blank only adds HfO₂ to HfO₂, which should shift nothing, yet its vacuum step lies 0.26 ± 0.05 V from that of the stack with no layer, for an unknown cause. So the zero of these shifts is unsure by about that much, and those from the blank were mostly more negative than the measured ones.", "threshold_shift_of_all_cells_V": {"mean": -0.3, "standard_error": 0.068, "cells": 128, "mean_from_the_stack_with_no_layer": -0.035}, "r2SCAN": {"vacuum_step_hafnia_less_silica_eV": -0.211, "slab_gap_eV": 3.924, "highest_filled_state_shares": {"Si": 0.0, "O": 0.95, "Hf": 0.04, "Y": 0.0, "Mg": 0.01}, "lowest_empty_state_shares": {"Si": 0.11, "O": 0.62, "Hf": 0.07, "Y": 0.09, "Mg": 0.1}, "threshold_shift_V": -1.316, "largest_force_left_eV_per_angstrom": 0.124, "dopants": {"Mg": {"effective_coordination_number": 3.85, "oxygen_bond_angstrom": 2.001, "share_of_its_oxygens_on_Si": 0.41, "share_of_its_oxygens_on_Hf": 0.65}, "Y": {"effective_coordination_number": 4.2, "oxygen_bond_angstrom": 2.179, "share_of_its_oxygens_on_Si": 0.67, "share_of_its_oxygens_on_Hf": 0.56}}, "Si_O_Si_bridges": 40, "oxygens_on_one_Si": 16, "O_O_bonds": 0}, "structure_from_the_learned_potentials": {"cell_angstrom": [10.5, 10.5, 29.0], "elements": "Si Si O O Si O Si O Si Si O O O O O O Si O O Si O O Si O O O O O Si O O O O Si O O Si Si O O Si O Si Si O O Si Si O O O O O O Si O O O O O O O Si O O Si O Si Si O O Si O O O Hf Hf O Hf Hf O Hf Hf O O O O O O Hf O O O O O O O O O Hf Hf O O O Hf Hf O O O Hf O O O O Hf O Hf O O Hf Hf O Hf Hf Hf Hf O O O O O Hf O Hf O O O O O Hf O O O Hf Y Mg Mg O O Mg O O O O Mg O O Mg O Y Mg", "tags": "10101111000111100010000110110000000110011110001110101001110001100001000111221222111212212211122122212112111212222121112212112121112222112121112211111111111111111", "positions_angstrom": [[0.564, 3.98, 12.273], [3.743, 7.962, 6.501], [9.591, 7.609, 13.406], [6.683, 7.696, 8.396], [8.417, 7.308, 12.245], [1.162, 7.59, 9.897], [8.477, 9.462, 16.893], [2.76, 5.638, 9.613], [7.82, 4.75, 7.554], [2.595, 2.684, 7.831], [5.491, 1.182, 6.668], [0.354, 3.698, 10.625], [6.117, 6.484, 15.142], [6.747, 2.511, 11.586], [5.171, 9.308, 10.84], [7.615, 5.301, 9.073], [2.109, 6.927, 8.811], [10.08, 1.79, 8.667], [6.063, 6.769, 10.807], [6.416, 6.373, 9.281], [4.412, 10.348, 8.63], [3.906, 3.559, 8.15], [4.159, 0.345, 7.093], [9.869, 10.084, 16.372], [4.579, 7.713, 12.795], [9.396, 4.462, 7.391], [3.128, 7.591, 17.491], [4.424, 1.301, 10.916], [6.806, 7.455, 6.784], [1.114, 6.364, 7.679], [6.284, 1.548, 9.164], [2.072, 2.208, 9.267], [2.573, 7.153, 5.649], [4.028, 4.717, 9.271], [5.128, 5.672, 8.618], [9.68, 3.553, 12.964], [10.143, 8.149, 9.932], [6.64, 1.864, 7.599], [7.368, 5.939, 6.529], [3.498, 5.731, 15.181], [1.221, 10.269, 11.447], [0.7, 5.674, 12.448], [0.463, 6.675, 13.675], [9.496, 8.738, 6.856], [3.752, 9.564, 6.201], [1.523, 3.654, 7.157], [5.622, 2.352, 10.489], [0.581, 2.264, 9.905], [4.808, 3.831, 10.429], [0.493, 5.216, 5.461], [7.812, 5.955, 12.909], [6.892, 3.44, 7.322], [0.648, 1.247, 11.16], [9.544, 8.254, 8.418], [1.056, 6.641, 6.087], [9.075, 7.246, 10.776], [10.421, 9.429, 10.88], [1.896, 3.354, 12.907], [3.296, 7.754, 8.066], [2.926, 1.389, 6.94], [8.011, 1.134, 7.201], [1.586, 10.064, 13.02], [3.676, 0.173, 16.025], [10.473, 7.84, 5.904], [5.292, 7.533, 6.169], [9.605, 1.288, 7.173], [10.063, 10.273, 6.791], [4.117, 10.369, 10.216], [0.107, 3.94, 6.453], [7.954, 8.522, 6.314], [10.096, 2.412, 6.065], [5.725, 8.099, 11.716], [5.57, 1.934, 19.706], [0.427, 9.148, 19.798], [1.836, 4.049, 21.722], [8.555, 0.548, 23.104], [7.026, 5.837, 18.257], [4.554, 7.554, 21.528], [3.308, 0.55, 23.113], [5.969, 2.3, 22.003], [9.964, 3.922, 18.088], [1.761, 9.103, 18.144], [3.636, 0.75, 19.401], [9.806, 4.052, 21.517], [1.539, 4.716, 17.02], [9.805, 0.551, 21.521], [4.604, 2.304, 23.48], [5.964, 9.513, 19.898], [4.554, 0.554, 21.525], [0.722, 5.8, 22.003], [0.659, 5.767, 19.898], [4.33, 0.491, 17.504], [0.52, 2.619, 19.951], [9.803, 7.552, 21.518], [1.835, 7.552, 21.723], [5.199, 4.023, 13.872], [9.853, 2.303, 23.478], [7.413, 9.301, 23.527], [7.412, 5.796, 23.532], [8.083, 6.503, 15.09], [5.969, 9.3, 22.005], [3.185, 2.815, 19.181], [7.797, 8.447, 15.784], [2.162, 2.301, 23.539], [9.97, 4.152, 16.121], [9.849, 7.375, 19.283], [5.794, 7.463, 17.924], [2.163, 9.301, 23.538], [3.288, 9.142, 19.504], [3.307, 7.551, 23.115], [7.084, 0.55, 21.712], [4.554, 4.058, 21.528], [1.834, 0.551, 21.725], [7.271, 0.054, 17.185], [0.722, 2.3, 22.007], [8.583, 1.571, 19.411], [4.874, 3.98, 19.301], [3.301, 5.449, 19.266], [9.854, 9.297, 23.478], [8.558, 7.547, 23.104], [8.907, 3.615, 19.674], [7.411, 2.298, 23.526], [6.923, 0.507, 19.071], [4.298, 7.322, 19.256], [0.721, 9.3, 22.006], [2.029, 6.467, 16.219], [7.085, 4.051, 21.713], [0.049, 5.892, 15.072], [5.715, 5.855, 19.945], [8.505, 5.875, 19.641], [7.081, 7.548, 21.72], [3.307, 4.05, 23.114], [9.853, 5.798, 23.475], [8.557, 4.048, 23.102], [5.345, 4.695, 17.52], [7.089, 3.854, 18.94], [4.604, 5.801, 23.489], [1.774, 0.581, 18.683], [2.161, 5.801, 23.534], [1.586, 4.201, 19.001], [8.612, 8.745, 18.376], [8.544, 6.103, 16.975], [4.606, 9.303, 23.484], [5.967, 5.798, 22.011], [7.549, 3.76, 13.098], [4.712, 5.976, 13.645], [3.529, 2.906, 13.754], [3.249, 1.418, 15.066], [8.146, 4.374, 15.193], [3.141, 8.83, 13.728], [0.078, 2.455, 15.595], [0.57, 7.502, 17.642], [1.702, 7.537, 14.267], [7.218, 8.418, 12.35], [5.77, 8.294, 16.11], [4.462, 9.491, 15.202], [2.184, 9.939, 16.262], [10.432, 0.731, 19.525], [2.592, 9.942, 10.602], [0.774, 0.6, 15.016], [5.148, 4.761, 15.697]]}, "structure_after_r2SCAN": {"cell_angstrom": [10.5, 10.5, 29.0], "elements": "Si Si O O Si O Si O Si Si O O O O O O Si O O Si O O Si O O O O O Si O O O O Si O O Si Si O O Si O Si Si O O Si Si O O O O O O Si O O O O O O O Si O O Si O Si Si O O Si O O O Hf Hf O Hf Hf O Hf Hf O O O O O O Hf O O O O O O O O O Hf Hf O O O Hf Hf O O O Hf O O O O Hf O Hf O O Hf Hf O Hf Hf Hf Hf O O O O O Hf O Hf O O O O O Hf O O O Hf Y Mg Mg O O Mg O O O O Mg O O Mg O Y Mg", "tags": "10101111000111100010000110110000000110011110001110101001110001100001000111221222111212212211122122212112111212222121112212112121112222112121112211111111111111111", "positions_angstrom": [[0.554, 4.018, 12.232], [3.743, 7.962, 6.501], [9.598, 7.763, 13.276], [6.683, 7.696, 8.396], [8.372, 7.346, 12.224], [1.144, 7.573, 9.9], [8.179, 9.199, 16.793], [2.763, 5.638, 9.618], [7.82, 4.75, 7.554], [2.595, 2.684, 7.831], [5.491, 1.182, 6.668], [0.212, 3.659, 10.624], [6.014, 6.216, 14.963], [6.816, 2.436, 11.515], [5.131, 9.294, 10.842], [7.615, 5.301, 9.073], [2.109, 6.927, 8.811], [10.08, 1.79, 8.667], [6.04, 6.746, 10.801], [6.416, 6.373, 9.281], [4.412, 10.348, 8.63], [3.906, 3.559, 8.15], [4.159, 0.345, 7.093], [9.735, 9.65, 16.542], [4.463, 7.602, 12.698], [9.396, 4.462, 7.391], [2.834, 7.414, 17.099], [4.42, 1.3, 10.921], [6.806, 7.455, 6.784], [1.114, 6.364, 7.679], [6.284, 1.548, 9.164], [2.072, 2.208, 9.267], [2.573, 7.153, 5.649], [4.028, 4.717, 9.271], [5.128, 5.672, 8.618], [9.768, 3.609, 13.146], [10.12, 8.135, 9.918], [6.64, 1.864, 7.599], [7.368, 5.939, 6.529], [3.316, 5.463, 14.873], [1.205, 10.229, 11.354], [0.604, 5.71, 12.317], [0.3, 6.644, 13.584], [9.496, 8.738, 6.856], [3.752, 9.564, 6.201], [1.523, 3.654, 7.157], [5.63, 2.338, 10.481], [0.573, 2.249, 9.911], [4.825, 3.822, 10.417], [0.493, 5.216, 5.461], [7.904, 5.934, 12.849], [6.892, 3.44, 7.322], [0.678, 1.242, 11.172], [9.544, 8.254, 8.418], [1.056, 6.641, 6.087], [9.0, 7.29, 10.736], [10.375, 9.48, 10.757], [1.959, 3.453, 12.71], [3.296, 7.754, 8.066], [2.926, 1.389, 6.94], [8.011, 1.134, 7.201], [1.528, 9.852, 12.888], [3.58, 0.048, 15.784], [10.473, 7.84, 5.904], [5.292, 7.533, 6.169], [9.605, 1.288, 7.173], [10.063, 10.273, 6.791], [4.107, 10.369, 10.208], [0.107, 3.94, 6.453], [7.954, 8.522, 6.314], [10.096, 2.412, 6.065], [5.652, 8.064, 11.71], [5.13, 1.63, 19.43], [0.003, 8.734, 19.398], [1.346, 3.663, 21.331], [8.066, 0.162, 22.713], [6.6, 5.469, 17.987], [4.065, 7.168, 21.138], [2.819, 0.164, 22.723], [5.48, 1.913, 21.612], [9.583, 3.541, 17.547], [1.323, 8.818, 17.758], [3.196, 0.391, 19.132], [9.317, 3.666, 21.127], [1.257, 4.205, 16.524], [9.316, 0.165, 21.131], [4.115, 1.917, 23.089], [5.419, 9.159, 19.508], [4.065, 0.168, 21.135], [0.233, 5.414, 21.613], [0.16, 5.313, 19.486], [4.143, 0.228, 17.328], [0.044, 2.252, 19.531], [9.314, 7.165, 21.128], [1.346, 7.166, 21.333], [5.189, 3.889, 13.534], [9.364, 1.916, 23.087], [6.924, 8.915, 23.137], [6.923, 5.41, 23.142], [7.998, 6.293, 15.094], [5.48, 8.914, 21.615], [2.74, 2.468, 18.832], [7.651, 8.274, 15.539], [1.673, 1.914, 23.148], [9.925, 3.634, 15.559], [9.402, 6.935, 18.848], [5.446, 7.152, 17.62], [1.674, 8.915, 23.147], [2.806, 8.815, 19.168], [2.818, 7.164, 22.725], [6.595, 0.164, 21.321], [4.065, 3.671, 21.137], [1.345, 0.164, 21.335], [7.012, -0.16, 16.845], [0.232, 1.914, 21.616], [8.097, 1.238, 19.071], [4.426, 3.619, 18.925], [2.822, 5.144, 18.748], [9.364, 8.91, 23.087], [8.069, 7.16, 22.714], [8.532, 3.274, 19.212], [6.922, 1.912, 23.136], [6.435, 0.174, 18.726], [3.9, 7.06, 18.884], [0.232, 8.913, 21.616], [1.849, 6.073, 16.018], [6.596, 3.664, 21.322], [-0.251, 5.761, 14.859], [5.238, 5.487, 19.566], [8.04, 5.442, 19.398], [6.592, 7.162, 21.329], [2.818, 3.664, 22.724], [9.364, 5.411, 23.084], [8.068, 3.661, 22.712], [4.911, 4.39, 17.184], [6.679, 3.474, 18.502], [4.115, 5.415, 23.099], [1.356, 0.255, 18.36], [1.672, 5.415, 23.144], [1.153, 3.796, 18.573], [8.108, 8.538, 18.277], [8.279, 6.15, 17.017], [4.117, 8.916, 23.093], [5.478, 5.412, 21.62], [7.476, 3.742, 13.004], [4.55, 5.791, 13.391], [3.533, 2.713, 13.484], [3.511, 1.358, 14.87], [7.974, 4.181, 15.142], [3.011, 8.646, 13.705], [-0.307, 1.795, 15.166], [0.303, 7.071, 17.319], [1.538, 7.413, 14.282], [7.128, 8.399, 12.358], [5.582, 8.037, 15.864], [4.346, 9.303, 15.028], [2.03, 9.872, 15.905], [9.933, 0.332, 19.113], [2.566, 9.955, 10.496], [0.292, -0.098, 14.776], [4.986, 4.494, 15.382]]}, "run_times": ["melt and quench of 2 cells with the learned potential PET-MAD, 64 runs (161 atoms): 2,203 to 5,291 s each on 4 vCPUs (AMD EPYC, Intel Xeon).", "r²SCAN relaxation, 128 runs (161 atoms): 107 to 1,640 s each on 16 vCPUs (AMD EPYC, Intel Xeon).", "HSE06 single point, 4 runs (161 atoms): 355 to 599 s each on 16 vCPUs (AMD EPYC)."]}